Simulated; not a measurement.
{"fragment": "SiHI2", "formula": "SiHI2", "covered_by": "iPr-amd*, 2 in the cell, or 1.3 a nm²", "abbreviations": {"iPr-amd": "N,N'-diisopropylacetamidinate, C8H17N2"}, "face": "CoSi(100)", "about": "Part of a network of reactions for the thermal atomic layer deposition of CoSi on itself. The slab was cut from the crystal at rev-vdW-DF2's lattice (a = 4.419 Å), and is 7.5 Å thick, with its lowest 50% of atoms held and Co and Si outermost. In rev-vdW-DF2 it had the lowest surface energy, by only 1 to 3%, of 29 endings of 6 low-index faces that aren't polar, each in its smallest cell, at chemical potentials midway between those of the film's equilibria with its two neighbouring solids. In rev-vdW-DF2's tests of this slab with Cl, CO and an adatom, a finer k-mesh than the energies' moved an energy of adsorption by up to 0.008 eV (0.5%), a wider cell (where the site was the same) by 0.005 eV (0.3%), and more held layers by 0.01 eV (0.7%), where the percentages are of those energies' mean size. The clean slab has no moment in rev-vdW-DF2, but r²SCAN+rVV10 has a magnetic state that is 20 meV an atom lower, which isn't used.", "method": "Plane-wave PAW DFT in our DFT code. rev-vdW-DF2 made the structures and vibrations, from starts that learned potentials proposed, and r²SCAN+rVV10, optB88-vdW and RPBE are single points on those structures. optB88-vdW is close kin to rev-vdW-DF2, so their agreement shows little. RPBE has no dispersion, so it binds large fragments too weakly, to the slab and to each other. A star marks what is adsorbed. Energies are electronic, with no zero-point energy unless they say so. PET-MAD ran with D3 dispersion. The slab is Co64Si64, with its lowest 64 atoms held, in a cell of 1.56 nm² by 25 Å, with a dipole correction. Its k-mesh is 2×2 shifted for structures and 2×2 shifted for energies, which are extrapolated from a Gaussian smearing of 0.2 eV. Each energy had a search for lower electronic states. rev-vdW-DF2's also tested for a magnet, and the other methods have spin only where it found one. In a bond or a structure the slab's atoms are marked (s) and the layer's (l), and z is from the slab's highest atom under the layer alone. Atoms count as bonded within 1.22 times the sum of their covalent radii plus 0.1 Å, and hollows of different stacking aren't told apart. Wavenumbers are with the slab held still, so by the reduced mass the stretch of a bond to one of its atoms is too low, by up to about half where that atom is much the lighter. The layer is held still too, so the stretch of a heavy atom's bond to one of its light atoms can be several times too low. The layer's copies are spectators, and whatever the equation names is added to them. Every structure has that same count, which stay whole on the slab but are arranged anew, and its energy is taken against the layer alone, as its own search arranged it, which needn't be the lowest way. What is added can squeeze the spectators into the rest of a small cell, which can cost more than on a wide face at this coverage. Only a metal atom that is added, bare or in a complex, may bond to spectators, and not if one of its ligands is their like. Any other bond to one counts as another species, and so as another step. Whether such a layer would form, or last at a process's temperature, isn't tested here.", "the_layer_alone_in_rev-vdW-DF2": {"copies_by_their_bonds": {"N to 1 Co; N to 1 Si": 2}}, "known_errors": ["Against 9 binding energies of H, O and small molecules on Ru, Rh and Ir, derived from measurements, the mean absolute error was 0.33 eV (29% of the mean size) in rev-vdW-DF2, 0.49 (43%) in r²SCAN+rVV10, 0.33 (29%) in optB88-vdW and 0.29 (25%) in RPBE. In rev-vdW-DF2, all of them were too strong. RPBE's error is mostly that of NH₃ and two alkanes, which it binds too weakly or not at all. In rev-vdW-DF2, 7 differences between them of over 0.2 eV (0.61 on average) were 25% off, and 100% had the right sign. So rev-vdW-DF2 missed our pass mark (0.2 eV and 25%, with differences under 50% off and 85% right in sign). Trends between faces are barely tested. No measured case had a halogen, a precursor or a large ligand, or was on Mo or a compound.", "That check is of clean faces. Among spectators only two values were checked, water's binding among O on Ru and CO's barrier to burning among O on Rh (with 0.44 of a layer, against the measured 0.5), and the mean absolute error was 0.18 eV (20% of the mean size) in rev-vdW-DF2, 0.33 (37%) in r²SCAN+rVV10, 0.18 (21%) in optB88-vdW and 0.27 (30%) in RPBE. These are too few for a pass.", "A lower arrangement may exist. A fragment that is no step's reactant has seldom had such a start.", "Of 161 random states and tops on covered faces, a search twice as long from another seed found one lower by over 0.1 eV for 29 (18%), by 1.12 eV at most, and only a higher one for 25. It found one for 1 of the 2 that had none.", "In 14 random cases with no spin in the narrower cells, VASP's r²SCAN+rVV10 gave the saddles' heights over their two ends within 0.008 eV of this program's on average (1.0% of their mean size), and 0.04 eV at worst."], "search": "The learned potential PET-MAD relaxed 72 starts, and then 32 changes to the lowest. Some were set aside, as it broke up (18 starts). Another learned potential relaxed the lowest again. DFT relaxed 4 of the proposed structures.", "reaction": "2 HI(g) + SiH4(g) → SiHI2* + 2.5 H2(g)", "its_energy_eV": {"covered": {"rev-vdW-DF2": -3.79, "r²SCAN+rVV10": -4.0, "optB88-vdW": -3.72, "RPBE": -1.72, "range": "2.28 eV, 69% of their mean size (0.28 eV without RPBE)", "signs": "agree"}, "clean": {"rev-vdW-DF2": -3.84, "r²SCAN+rVV10": -4.13, "optB88-vdW": -3.66, "RPBE": -2.48}}, "rise_from_the_clean_face_eV": {"rev-vdW-DF2": 0.06, "r²SCAN+rVV10": 0.13, "optB88-vdW": -0.06, "RPBE": 0.77, "range": "0.83 eV, 325% of their mean size (0.19 eV without RPBE)", "signs": "differ"}, "in_rev-vdW-DF2": {"bonded": "I to 1 Co (×2); Si to 2 Co and 2 Si; H to 1 Co", "bonded_on_the_clean_face": "I to 1 Co and 1 Si; Si to 2 Co and 3 Si; H to 1 Co; I to 1 Co", "bonds_to_the_slab_Å": {"I1–Co(s)": [2.6], "Si2–Co(s)": [2.33, 2.4], "Si2–Si(s)": [2.72, 2.9], "H3–Co(s)": [1.55], "I4–Co(s)": [2.58]}, "own_bonds_Å": {"Si2–H3": 1.86, "Si2–I4": 3.12}, "bader_charge_e": -0.48, "bader_charges_e": {"I1": -0.35, "Si2": 0.53, "H3": -0.3, "I4": -0.35}, "work_function_eV": {"the_layer_alone": 3.44, "with_it": 3.81}, "wavenumbers_cm-1": "28 37 52 55 103 107 149 172 249 415 587 1701", "to_the_nearest_spectators_Å": ["I1–H(l) 2.90", "I4–H(l) 3.07"], "structure_Å": "I1 0.00 0.00 2.38; Si2 -0.48 3.02 1.31; H3 -2.28 3.46 1.43; I4 0.23 5.86 2.39; Co(s) 0.71 0.04 -0.12; Co(s) 0.14 2.65 -0.98; Si(s) -0.90 4.85 -0.90; Si(s) -1.44 1.01 -0.24; Co(s) -2.32 3.19 -0.10; Co(s) 0.71 6.28 -0.11; H(l) 2.58 1.03 3.21; H(l) -2.33 7.27 3.30"}, "notes": ["Some of the clean face's values are from a cell of another width."], "doubts": ["Some of these results are doubtful; see the notes after them."], "notes_on_the_results": {"doubts": ["SiHI2* is 0.35 eV higher in rev-vdW-DF2 in the lowest pose found with no bond past the usual limit."]}, "run_times": ["a search for a fragment's layers with the learned potential PET-MAD (236 atoms): 4,004 s on 16 vCPUs (AMD EPYC).", "anneals by molecular dynamics, and relaxations with a learned potential, and not DFT (182 atoms): 47 s on one shared H100.", "relaxations with a learned potential, and not DFT, 2 runs (182 to 186 atoms): 3 to 5 s each on one shared H100.", "rev-vdW-DF2 relaxation of a slab in our DFT code, 8 runs (182 to 186 atoms): 201 to 879 s each on 16 vCPUs (AMD EPYC, Intel Xeon).", "rev-vdW-DF2 single point on a slab in our DFT code, with a search for lower electronic states, 3 runs (182 to 186 atoms): 168 to 2,221 s each on 16 vCPUs (AMD EPYC, Intel Xeon).", "a search for a fragment's poses with the learned potential PET-MAD (132 atoms): 658 s on 16 vCPUs (AMD EPYC).", "a search for a fragment's poses among spectators with the learned potential PET-MAD (186 atoms): 1,479 s on 16 vCPUs (Intel Xeon).", "r²SCAN+rVV10 single point on a slab in our DFT code, with a search for lower electronic states, 2 runs (182 to 186 atoms): 293 to 472 s each on 16 vCPUs (AMD EPYC).", "optB88-vdW single point on a slab in our DFT code, with a search for lower electronic states, 2 runs (182 to 186 atoms): 71 s each on 16 vCPUs (AMD EPYC).", "RPBE single point on a slab in our DFT code, with a search for lower electronic states, 2 runs (182 to 186 atoms): 44 to 137 s each on 16 vCPUs (AMD EPYC, Intel Xeon).", "rev-vdW-DF2 force constants of an adsorbate by finite differences in our DFT code (186 atoms): 725 s on 16 vCPUs (Intel Xeon)."]}